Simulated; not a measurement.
{"what": "the P 2p, O 1s and Si 2p XPS lines at a defect", "defect": "a dangling bond on Si, backed by two Si and one O", "passivant": "P in place of the Si", "place": "0.4 Å into the Si from interface 4, the lower (001) face of Si under SiO₂", "stack": "La-doped HfO₂/SiO₂ on Si(001)", "series": ["XPS lines: one dangling bond's passivants (at H117, a dangling bond on Si, backed by two Si and one O) in a stack of La-doped HfO₂/SiO₂ on Si(001), by the passivant"], "model": "The clean cell has 287 atoms and is 10.9 × 10.9 Å in the plane. It repeats 16 Å of Si, 6 Å of amorphous SiO₂, 11 Å of amorphous HfO₂ and 6 Å of amorphous SiO₂, with no vacuum. The cell is a periodic stack of 16 Å of Si(001), at its own r²SCAN lattice in the plane, and 11 Å of amorphous HfO₂, of about 9.0 g/cm³, with 6 Å of amorphous SiO₂ between them on each side. Two La atoms (1.7×10¹⁴ cm⁻²) lie at each interface of the SiO₂ with the HfO₂, as a dipole layer. The channel's two faces have 24 Si–O and 4 Si–H bonds, and 2 Si–Si between their own atoms. The film has just enough oxygen to close every shell. The learned potentials NEP89 and PET-MAD melted the film and cooled it over about 160 ps, with restraints that kept the faces' chosen bonds, the layers and a small dipole, and kept it from crystallising. It was chosen from several such quenches for a clean gap and a weak field in the channel, in r²SCAN. r²SCAN made and undid 24 defects in it, to let it settle, and relaxed its atoms and its period. A real interface has many local structures, and this is only one model.", "method": "XPS binding energies by ΔSCF in VASP 6.6.1, with plane waves to 420 eV and PAW potentials, in the screened hybrid HSE06, the meta-GGA r²SCAN and the GGA PBEsol, each self-consistent. A binding energy is the total energy with one core electron taken from one atom, less the ground state's, with the atoms held. The valence electrons relax about the hole. The hole is spherical and has no spin, and the other core electrons are frozen, so there are no multiplets, spin–orbit splittings, satellites or widths. The structures were relaxed beforehand in our DFT code's HSE06. The runs have the one k-point (¼, ¼, ¼). The electron leaves the cell, and the hole's periodic images are removed by this study's own solution of Komsa and Pasquarello's model, with the layers' calculated optical permittivities. That leaves a lone hole at its nearest interface, with the thick layer on each side going on for ever, and with any layer of under 8.5 Å between them as it is. No layer has free carriers. The defect has the lowest form that a search found near its site, from starts that were built by rule or proposed by learned potentials. It's named as it was built, and its bonds show what it became. Only a few of the added and near atoms have a hole. Most near ones were picked for a bond to an added atom or for the largest change of their potential in our DFT code, so they aren't typical. Each charge has the spin that a search for lower electronic states found in our DFT code, and keeps it with the hole. Of the charges that stayed at the defect, those given are up to three that HSE06 has lowest as the Fermi level crosses the gap of Si, with the one at its top, and the neutral one of a bare O vacancy. None under −4 was tried, and those over +4 only for some impurities and added protons. The defect's own images are removed by that model too, with static permittivities, and its cell is lined up with the clean stack at the far atoms. The PAW files are H, Hf_sv_GW, La, O, P_GW and Si_GW. VASP's warning from BRMIX comes once, as a charged cell's run starts from neutral atoms' densities, and is harmless there. Where mixing didn't settle, a run went on by direct minimisation, and any error from FEXCP is that first try's.", "known_errors": "Against measurements, this study's HSE06 values (r²SCAN's at metals) were off on average by 0.32 eV (28.4%) in 55 shifts of atoms at interfaces or defects (with the right sign in 50 of the 51 of 0.3 eV or more), 0.33 eV (12.1%) in 16 shifts between layers (with the right sign in 16 of the 16 of 0.3 eV or more) and 0.42 eV (42% of a typical shift of 1 eV) in 38 lines counted from another element's or from a metal's Fermi level. Our marks are 25% with nine right signs in ten for each of the first two groups, and 0.5 eV for the third. By those, the first misses. Without GeO₂'s values, whose miss led us to change Ge's PAW file, the first group was 0.29 eV (26.6%) off, and the first misses. 49 more measured values have no calculated one. A measured peak's assignment to a bonding is itself often inferred, and some were measured on another shell, as Ga's and Ge's 3d. Of the shifts in the first two groups, O's 12 were 0.50 eV (32.1%) off; Si's 36 were 0.20 eV (10.8%) off. As a test of the frozen core, HSE06's shifts between gas molecules were set against all-electron ΔSCF in PySCF: P 2p was, on average over 2 shifts, 0.44 eV (8%) too large; O 1s was, on average over 15 shifts, 0.02 eV (1%) off; Si 2p was, on average over 5 shifts, 0.26 eV (12%) too large. In r²SCAN, a cell of twice the area moved six shifts in three clean stacks by up to 0.04 eV (4% of a shift of 1 eV), and a 4 × 4 mesh of k-points by up to 0.01. A shift between two layers includes this model's interface dipole. Its error can only be judged from the band offsets, which have the functional's own error too. Over this study's defects the size checks average 0.02, 0.03 and 0.07 eV at charges 0, ±1 and ±2 (about 9, 3 and 6% of the initial-state changes), though far-reaching forms have none. At ±3 and ±4, where few have one, the correction for the defect's images averages 0.4 eV (25%). No higher charge has one, so those are the least sure. ", "notes": ["No hole was made on La, as in tests that pulled its empty 4f shell under the filled levels, and didn't converge."], "conventions": "A shift is positive where the binding energy is higher, and counts from a layer's mean line in the clean stack: O 1s from that of the amorphous SiO₂ between interfaces 1 and 2 and Si 2p from that of the Si. A mean line is that of the layer's regular inner atoms, with their mean initial state and the mean screening of up to three of them. A shift's initial-state part is that of the core's Kohn–Sham level in the ground state, and its final-state part is the rest, which comes from how the hole is screened. Each binding energy is calculated as a difference from the same line in a gas, and put on an absolute scale by the measured P 2p₃/₂ at 136.87 eV in PH₃ (as given in Perry, J. Am. Chem. Soc., 97, 4899, 1975, on an old scale that is probably about 0.2 eV low), O 1s at 539.9 eV in H₂O (as given in Huang, J. Chem. Theory Comput., 20, 7990, 2024) and Si 2p at 107.3 eV in SiH₄ (as given in Ozaki, arXiv:1607.05544, 2016). A shift uses no measured value. The valence edge of Si is its bulk's, at the layer's middle in the clean stack, in each functional's own bands, and a crystal's includes spin–orbit coupling. Its distance from this cell's last filled level is our DFT code's, with r²SCAN's for PBEsol. A measurement from the Fermi level is higher by that level's height over the edge. An IAO charge is an atom's charge in our DFT code's intrinsic atomic orbitals, in HSE06, without the hole. Atoms keep their numbers in the clean stack. A depth counts from the plane that divides two layers, which an interface's own atoms can lie on either side of. Interface 1 is the upper (001) face of Si under SiO₂. Interface 2 is the first interface of SiO₂ with HfO₂. Interface 3 is the second interface of SiO₂ with HfO₂. Interface 4 is the lower (001) face of Si under SiO₂. Added atoms follow the last. A change is an atom's binding energy with the defect, less its own in the clean stack. Places in Å count from the defect's centre, with z across the layers.", "mean_lines_of_the_clean_stack": [{"line": "Si 2p", "layer": "Si", "inner_atoms": 64, "of_which_a_hole_counts_in_the_mean": 1, "shift_eV": "the zero", "Si 2p binding energy from the valence edge of Si, eV": {"HSE06": 99.15, "r²SCAN": 99.28, "PBEsol": 99.59}, "standard_deviation_of_their_initial_state_shifts_in_PBEsol_eV": 0.07, "slope_of_the_layer's_initial_state_shifts_along_z_in_PBEsol_eV_per_nm": 0.04, "part of the line that is screening by the other layers, in the continuum model, eV": 0.02}, {"line": "Si 2p", "layer": "amorphous SiO₂ between interfaces 1 and 2", "inner_atoms": 10, "of_which_a_hole_counts_in_the_mean": 3, "shift_eV": {"HSE06": 3.79, "r²SCAN": 3.88, "PBEsol": 3.49}, "Si 2p binding energy from the valence edge of Si, eV": {"HSE06": 102.93, "r²SCAN": 103.16, "PBEsol": 103.09}, "standard_deviation_of_their_initial_state_shifts_in_PBEsol_eV": 0.25, "slope_of_the_layer's_initial_state_shifts_along_z_in_PBEsol_eV_per_nm": 0.08, "part of the line that is screening by the other layers, in the continuum model, eV": -0.59}, {"line": "O 1s", "layer": "amorphous SiO₂ between interfaces 1 and 2", "inner_atoms": 15, "of_which_a_hole_counts_in_the_mean": 3, "shift_eV": "the zero", "O 1s binding energy from the valence edge of Si, eV": {"HSE06": 532.13, "r²SCAN": 532.43, "PBEsol": 532.57}, "standard_deviation_of_their_initial_state_shifts_in_PBEsol_eV": 0.16, "slope_of_the_layer's_initial_state_shifts_along_z_in_PBEsol_eV_per_nm": 0.08, "part of the line that is screening by the other layers, in the continuum model, eV": -0.53}, {"line": "O 1s", "layer": "amorphous HfO₂", "inner_atoms": 26, "of_which_a_hole_counts_in_the_mean": 3, "shift_eV": {"HSE06": -2.17, "r²SCAN": -2.19, "PBEsol": -2.09}, "O 1s binding energy from the valence edge of Si, eV": {"HSE06": 529.96, "r²SCAN": 530.24, "PBEsol": 530.49}, "standard_deviation_of_their_initial_state_shifts_in_PBEsol_eV": 0.27, "slope_of_the_layer's_initial_state_shifts_along_z_in_PBEsol_eV_per_nm": 0.19, "part of the line that is screening by the other layers, in the continuum model, eV": 0.0}, {"line": "Si 2p", "layer": "amorphous SiO₂ between interfaces 3 and 4", "inner_atoms": 10, "of_which_a_hole_counts_in_the_mean": 3, "shift_eV": {"HSE06": 3.65, "r²SCAN": 3.74, "PBEsol": 3.37}, "Si 2p binding energy from the valence edge of Si, eV": {"HSE06": 102.8, "r²SCAN": 103.03, "PBEsol": 102.96}, "standard_deviation_of_their_initial_state_shifts_in_PBEsol_eV": 0.31, "slope_of_the_layer's_initial_state_shifts_along_z_in_PBEsol_eV_per_nm": -0.04, "part of the line that is screening by the other layers, in the continuum model, eV": -0.53}, {"line": "O 1s", "layer": "amorphous SiO₂ between interfaces 3 and 4", "inner_atoms": 14, "of_which_a_hole_counts_in_the_mean": 3, "shift_eV": {"HSE06": -0.21, "r²SCAN": -0.22, "PBEsol": -0.2}, "O 1s binding energy from the valence edge of Si, eV": {"HSE06": 531.92, "r²SCAN": 532.21, "PBEsol": 532.37}, "standard_deviation_of_their_initial_state_shifts_in_PBEsol_eV": 0.18, "slope_of_the_layer's_initial_state_shifts_along_z_in_PBEsol_eV_per_nm": -0.04, "part of the line that is screening by the other layers, in the continuum model, eV": -0.53}], "the_same_atoms_in_the_clean_stack": [{"atom": "O110", "place": "0.1 Å into the amorphous SiO₂ from interface 4", "bonds_angstrom": {"Si2": 1.642, "Si7": 1.655}, "bond_angles_degrees": [140], "iao_charge": -0.89, "O 1s shift, eV": {"HSE06": -1.24, "r²SCAN": -1.22, "PBEsol": -1.18}, "parts_of_PBEsol's_shift_eV": {"initial_state": -0.13, "final_state": -1.05}}, {"atom": "Si16", "place": "1.8 Å into the Si from interface 4", "bonds_angstrom": {"Si6": 2.331, "Si21": 2.354, "Si24": 2.359, "Si7": 2.367}, "iao_charge": -0.16, "Si 2p shift, eV": {"HSE06": -0.24, "r²SCAN": -0.24, "PBEsol": -0.22}, "parts_of_PBEsol's_shift_eV": {"initial_state": -0.36, "final_state": 0.14}}], "with_the_defect": [{"charge": "0", "net_spin_moment_mu_B": 0, "Fermi levels at which our DFT code's HSE06 has it lowest of the charges that stayed at the defect, in eV over the valence edge of Si where that layer comes nearest, in a gap of 1.13 eV": [0.0, 1.13], "place": "0.3 Å into the Si from interface 4", "new_bonds_angstrom": {"Si15–P288": 2.33, "Si16–P288": 2.33, "O110–P288": 1.65}, "atoms_with_a_hole": [{"atom": "P288", "which": "added", "place": "0.3 Å into the Si from interface 4", "bonds_angstrom": {"O110": 1.65, "Si16": 2.33, "Si15": 2.334}, "bond_angles_degrees": [102, 103, 107], "iao_charge": 0.36, "P 2p₃/₂ binding energy from the valence edge of Si, eV": {"HSE06": 129.63, "r²SCAN": 129.81, "PBEsol": 129.97}}, {"atom": "O110", "which": "bonded to the added P", "place": "at interface 4", "bonds_angstrom": {"P288": 1.65, "Si2": 1.656}, "bond_angles_degrees": [147], "iao_charge": -0.85, "O 1s shift, eV": {"HSE06": -1.11, "r²SCAN": -1.08, "PBEsol": -1.04}, "parts_of_PBEsol's_shift_eV": {"initial_state": 0.25, "final_state": -1.29}, "change_eV": {"HSE06": 0.13, "r²SCAN": 0.14, "PBEsol": 0.14}, "parts_of_PBEsol's_change_eV": {"initial_state": 0.38, "final_state": -0.24}}, {"atom": "Si16", "which": "bonded to the added P", "place": "1.8 Å into the Si from interface 4", "bonds_angstrom": {"P288": 2.33, "Si6": 2.352, "Si21": 2.353, "Si24": 2.368}, "iao_charge": -0.04, "Si 2p shift, eV": {"HSE06": 0.03, "r²SCAN": 0.03, "PBEsol": 0.02}, "parts_of_PBEsol's_shift_eV": {"initial_state": -0.07, "final_state": 0.09}, "change_eV": {"HSE06": 0.27, "r²SCAN": 0.27, "PBEsol": 0.23}, "parts_of_PBEsol's_change_eV": {"initial_state": 0.28, "final_state": -0.05}}], "near_atoms_angstrom": {"P288": [0.0, 0.0, 0.0], "O110": [-1.14, -1.15, -0.33], "Si16": [1.42, -1.14, 1.45], "Si15": [-1.17, 1.55, 1.3], "Si2": [-2.17, -2.29, 0.29], "Si20": [-2.45, 0.28, 2.88], "Si6": [2.69, -2.69, 0.22], "Si21": [0.19, -2.63, 2.8], "Si23": [0.21, 2.89, 2.7], "Si24": [2.9, 0.2, 2.73], "Si4": [-2.93, 2.75, 0.04], "O116": [3.37, -1.99, -1.07], "O108": [-3.88, 1.48, -0.34], "O109": [1.7, -3.84, -0.37], "Si12": [-3.75, -1.17, 1.61], "O118": [2.76, 3.0, -1.21], "O112": [-3.03, -2.93, -0.91]}, "PBEsol's initial-state changes of the near atoms' lines, with no hole, eV": {"O110 1s": 0.38, "Si16 2p": 0.28, "Si15 2p": 0.25, "Si2 2p": 0.11, "Si20 2p": -0.03, "Si6 2p": 0.04, "Si21 2p": -0.01, "Si23 2p": 0.02, "Si24 2p": 0.03, "Si4 2p": 0.05, "O116 1s": 0.0, "O108 1s": -0.01, "O109 1s": 0.01, "Si12 2p": 0.03, "O118 1s": -0.02, "O112 1s": 0.03}}], "agreement_of_the_functionals_on_the_changes": {"margin": 0.1, "all methods": {"on_each_atom's_sign": {"agree": 2, "disagree": 0}, "on_each_pair's_order": {"agree": 0, "disagree": 0, "too_close_to_tell": 1}}, "r²SCAN against HSE06": {"on_each_atom's_sign": {"agree": 2, "disagree": 0}, "on_each_pair's_order": {"agree": 1, "disagree": 0}, "mean_difference": 0.005, "mean_absolute_difference_as_percent_of_the_mean_size": 2.5, "mean_absolute_difference_in_changes_between_atoms_as_percent_of_their_mean_size": 7.1}, "PBEsol against HSE06": {"on_each_atom's_sign": {"agree": 2, "disagree": 0}, "on_each_pair's_order": {"agree": 0, "disagree": 0, "too_close_to_tell": 1}, "mean_difference": -0.015, "mean_absolute_difference_as_percent_of_the_mean_size": 12.5, "mean_absolute_difference_in_changes_between_atoms_as_percent_of_their_mean_size": 35.7}}, "median minutes for one hole on 32 CPUs, with each functional starting from the last one's orbitals": {"PBEsol": 40.3, "r²SCAN": 13.9, "HSE06": 63.4}, "run_times": ["single points of the ground state in VASP, in PBEsol, then r²SCAN, then HSE06, 2 runs (286 to 287 atoms): 8,296 to 9,493 s each on 32 vCPUs (AMD EPYC).", "single points with a core hole in VASP, in PBEsol, then r²SCAN, then HSE06, 21 runs (286 to 287 atoms): 4,664 to 11,647 s each on 32 vCPUs (AMD EPYC, Intel Xeon)."]}